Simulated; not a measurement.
{"formula": "AgCd2GaS4", "space_group": "Pmn2_1", "property": "core-level shift in X-ray photoemission", "of": {"line": "Ga 2p", "reference": "gallium, in space group 64"}, "method": {"name": "r²SCAN without spin–orbit coupling, with a core electron taken out of one atom in a supercell of 32 atoms, and the valence electrons relaxed (ΔSCF). Our own script subtracts the reference crystal's result", "program": "VASP 6.6.1, with our DFT code and pydefect 0.10.1 for a charged supercell's images", "known_error": "In our tests on 31 lines of mostly covalent crystals with a gap and no oxygen or halogen, it missed the measured shifts by 0.3 eV on average, usually too high, and by about 0.9 in diamond, AlN and ZnS, while in ionic oxides most shifts were about 1 eV too high."}, "notes": ["The hole leaves the supercell charged. The screening part includes a correction of +0.40 eV for its periodic images, with the electrons' permittivity of 5.6 to 5.8 that our DFT code gives in r²SCAN.", "Counted from the valence band's top, as the known error's measurements of such crystals are too, a shift tells as much of that top as of the atom's charge. Counted from the Fermi level, as most spectra are, the line would lie higher by up to that top's real distance from the conduction band. The top is r²SCAN's, whose error differs between kinds of state, so a small shift between two crystals with unlike tops may be the functional's.", "A positive shift is a higher binding energy than the reference's. The initial-state part is from the level's depth in the ground state, and the screening part is positive where the hole is screened less well than in the reference. Satellites, vibrations and surfaces are left out.", "The level's depth is from the crystal's own cell, and the screening part from two runs of the supercell with the same settings, with the hole and without. There the hole's atom is a species of its own, and the others may have softer PAW files.", "The reference was calculated at its measured structure.", "The remaining notes are on the crystal's structure and ground state.", "r²SCAN puts Cu's and Ag's filled d levels too high, so such a compound's gap is typically 0.6 to 1.1 eV too narrow, and can close."], "values": {"binding_energy_from_the_valence_band_top_eV": 1116.63, "binding_energy_shift_eV": 0.23, "initial_state_part_eV": -0.86, "screening_part_eV": 1.09, "counted_from": "the valence band's top", "reference_counted_from": "the Fermi level"}, "structure": {"cell": {"a": 8.178, "b": 6.926, "c": 6.631}, "sites": [["Ag", "2a", 0, 0.1596, 0], ["Cd", "4b", 0.2472, 0.3239, 0.496], ["Ga", "2a", 0, 0.8228, 0.4998], ["S", "2a", 0, 0.1338, 0.6146], ["S", "2a", 0, 0.8201, 0.1557], ["S", "4b", 0.2324, 0.6749, 0.6125]], "relaxed_in": "r²SCAN", "starting_structure": "a measured one from the Crystallography Open Database"}, "ground_state": {"method": "r²SCAN", "program": "our DFT code", "energy_above_hull_meV_per_atom": 0, "magnetic_order": "none"}, "run_times": {"this_property": ["Our DFT code, r²SCAN DFPT permittivity and Born charges with their ground state (16 atoms, 54 k-points, 54-point k-mesh for the density and further k-points of its own for the field's response): 80 s on 16 vCPUs (AMD EPYC).", "pydefect, image-charge correction: 2 s on 4 vCPUs (AMD EPYC).", "Its runs, timed or not, include those on its reference."]}}